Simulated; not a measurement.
{"formula": "Ca3IrCu", "space_group": "Pmmn", "property": "Bader charges", "method": {"name": "r²SCAN, with Bader's analysis of the density", "program": "our DFT code", "known_error": "In our tests on over 100 crystals, our DFT code's and VASP's mean charges of an element differed by 0.01 e in the median, and by about 0.3 e at most, in perchlorates, where our DFT code's match a calculation with all the electrons."}, "notes": ["Sites are numbered by element in the order of the structure's list, and are given only where an element's atoms differ by 0.05 e or more.", "A Bader charge is not an oxidation state: in a salt it's usually smaller, and in an alloy it also counts how the atoms share the space.", "Our own script averages the atoms' charges, and gives any maximum of the density on a bond between two like atoms of a non-metal or metalloid to those atoms.", "Electrons between the atoms, as in an electride, count as an atom's unless the density has a maximum there.", "The values leave out spin–orbit coupling."], "structure": {"origin_choice": 2, "cell": {"a": 4.318, "b": 8.95, "c": 6.464}, "sites": [["Ca", "2a", 0.25, 0.25, 0.2343], ["Ca", "4e", 0.25, 0.0533, 0.7112], ["Ir", "2b", 0.25, 0.75, 0.461], ["Cu", "2b", 0.25, 0.75, 0.0841]], "relaxed_in": "r²SCAN", "starting_structure": "a calculated one from the Alexandria database"}, "values": {"mean_charges_e": {"Ca": 1.25, "Ir": -2.44, "Cu": -1.32}, "charges_of_unlike_sites_e": {"Ca1": 1.21, "Ca2": 1.28}, "mean_basin_volumes_Å3": {"Ca": 16.2, "Ir": 40.7, "Cu": 35.7}}, "ground_state": {"method": "r²SCAN", "program": "our DFT code", "energy_above_hull_meV_per_atom": 48, "magnetic_order": "none"}, "run_times": {"this_property": ["Our DFT code, r²SCAN single point with Bader charges (10 atoms, 360 k-points): 40 s on 4 vCPUs (AMD EPYC)."]}}